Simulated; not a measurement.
{"formula": "LiGeSbF6", "space_group": "P3", "property": "relaxed structure and formation energy", "method": {"name": "r²SCAN+rVV10", "program": "dft", "known_error": "On layered crystals in our tests, it missed measured formation enthalpies by 0.08 eV per atom and volumes by 1.9% on average; but in 131 F-rich crystals, r²SCAN+rVV10, mostly without a U, made every volume smaller than the measured one, by 6% on average. Its competing phases and elements may have used any of our builds. Put on one zero, their energies agreed within 0.13 meV per atom in nine of ten, but about one magnetic run in fifty ended in another state."}, "notes": ["The values with spin–orbit coupling rest on a further run, with no atom moved. All the others leave it out.", "The hull is built from a list of measured and predicted phases of these elements, in the same method. Most of those were relaxed by a learned potential and then loosely by DFT, which in a few left the potential's cell as it was.", "A label such as F1 counts that element's sites, in the structure's order.", "Our list of phases has no other structure of this formula, so none was compared.", "The gap of a halide in r²SCAN+rVV10 is typically 25 to 35% too narrow, by our tests.", "With spin–orbit coupling a gap in r²SCAN+rVV10 is usually too narrow, so it needn't be nearer the real one than the gap without."], "structure": {"cell": {"a": 5.598, "c": 4.537}, "sites": [["Li", "1a", 0, 0, 0], ["Ge", "1b", "1/3", "2/3", 0.4847], ["Sb", "1c", "2/3", "1/3", 0.0482], ["F", "3d", 0.1313, 0.3593, 0.233], ["F", "3d", 0.3536, 0.2086, 0.7788]], "relaxed_in": "r²SCAN+rVV10", "before_relaxation": {"source": "a calculated one from the Alexandria database", "space_group": "P3", "cell": {"a": 5.749, "c": 4.814}, "sites": [["Li", "1a", 0, 0, 0], ["Ge", "1b", "1/3", "2/3", 0.4742], ["Sb", "1c", "2/3", "1/3", 0.0543], ["F", "3d", 0.1028, 0.3631, 0.2367], ["F", "3d", 0.3562, 0.2333, 0.8006]]}}, "values": {"formation_energy_eV_per_atom": -2.558, "energy_above_hull_meV_per_atom": 61, "cohesive_energy_eV_per_atom": 4.09, "band_gap_eV": 4.53, "gap_is_direct": false, "least_direct_gap_eV": 4.68, "density_g_per_cm3": 4.25, "volume_Å3_per_atom": 13.68, "magnetic_order": "none", "formation_energy_with_spin_orbit_eV_per_atom": -2.553, "band_gap_with_spin_orbit_eV": 4.37, "least_direct_gap_with_spin_orbit_eV": 4.52, "dimensions_of_bonding": 2, "is_polar": true, "nearest_neighbours_Å": {"Ge–F": 1.9, "Sb–F": 1.96, "Li–F": 1.99}, "neighbours": {"Li": "6 F (3 at 1.99 and 3 at 2.06 Å) [LiF₆ octahedron, angles 82 to 97°]", "Ge": "3 F at 1.90 Å [GeF₃ trigonal pyramid]", "Sb": "6 F (3 at 1.96 and 3 at 2.67 Å) [SbF₃ trigonal pyramid; 3 more F at 3.18 Å]", "F1": "1 Ge at 1.90 Å, 1 Li at 2.06 Å and 1 Sb at 2.67 Å", "F2": "1 Sb at 1.96 Å and 1 Li at 1.99 Å"}, "shortest_distances_of_other_pairs_Å": {"Li–Sb": 3.24, "Ge–Sb": 3.79, "Li–Ge": 3.91}, "lowest_mixture_of_other_formulas": [{"formula": "Li2GeF6", "space_group": "P4_2/mnm", "share_of_atoms": 0.5, "formation_energy_eV_per_atom": -3.007, "structure_is_from": "the Materials Project"}, {"formula": "SbF3", "space_group": "Ama2", "share_of_atoms": 0.444, "formation_energy_eV_per_atom": -2.51, "structure_is_from": "the Materials Project"}, {"formula": "Ge", "share_of_atoms": 0.056}], "energy_above_that_mixture_meV_per_atom": 61}, "notes_on_the_results": {"notes": ["DFT reaches this structure both by itself and after a learned potential has taken the relaxation's first steps. No distortion of lower symmetry was looked for, except any that an order of spins or orbitals brings, so the crystal may be unstable against one.", "Through its 6 F, Li shares edges with 3 Sb, and corners with 3 Ge. Through its 3 F, Ge shares corners with 3 Li and 3 Sb. Through its 6 F, Sb shares edges with 3 Li, and corners with 3 Ge.", "The strongest bonds, judged by their lengths, form layers, and the shortest contact between those is Ge–F at 2.94 Å.", "The formation energy is relative to bcc Li, diamond Ge, rhombohedral Sb and F₂ molecules.", "No moments survive from a start with parallel spins.", "The band gap is indirect, from a point near k = (0.66, −0.31, 0.35) to K. The least direct gap lies at a point near k = (0.67, −0.33, 0.04). Here k is in the reciprocal axes of the conventional cell."]}, "run_times": {"relaxation_and_ground_state": ["The learned potential PET-MAD, first guess at the structure, which DFT may not use (9 atoms): 12 s on 4 vCPUs (Intel Xeon).", "r²SCAN+rVV10 single point, 3 runs (9 atoms): from 14 s (48 k-points) to 24 s (80 k-points, spin-polarised) on 4 vCPUs (Intel Xeon), summing to 61 s.", "r²SCAN+rVV10 relaxation, 2 runs (9 atoms): 14 s (4×4×4 k-mesh, 9 steps) and 17 s (80 k-points, 11 steps) on 4 vCPUs (AMD EPYC).", "r²SCAN+rVV10 relaxation (9 atoms, 324 k-points, 2 steps): 18 s on 16 vCPUs (Intel Xeon).", "r²SCAN+rVV10 single point with band energies, 3 runs (9 atoms, 80 k-points): from 7 s (bands at 21 k-points) to 24 s (bands at 118 k-points) on 4 vCPUs, summing to 48 s.", "r²SCAN+rVV10+SOC single point with band energies, 2 runs (9 atoms, 48 k-points): 6 s (bands at 11 k-points) and 8 s (with a search for the band edges over many further k-points) on 16 vCPUs (AMD EPYC).", "Together these used 19 vCPU-minutes."]}}